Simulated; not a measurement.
{"formula": "K5AuSb2", "space_group": "R-3m", "property": "relaxed structure and formation energy", "method": {"name": "r²SCAN+rVV10", "program": "dft"}, "notes": ["A learned potential took the relaxation's first steps, and DFT finished it. No distortion of lower symmetry was looked for, except any that an order of spins or orbitals brings, so the crystal may be unstable against one.", "The values with spin–orbit coupling rest on a further run, with no atom moved. All the others leave it out.", "The hull is built from a list of measured and predicted phases of these elements, in the same method. Most of those were relaxed by a learned potential and then loosely by DFT, which in a few left the potential's cell as it was.", "In our tests the cohesive energies of 22 transition metals missed by 0.4 eV per atom on average, and a compound carries its elements' errors in proportion.", "A label such as K1 counts that element's sites, in the structure's order.", "The formation energy is relative to bcc K, fcc Au and rhombohedral Sb.", "The gap in r²SCAN+rVV10 is typically 20 to 30% too narrow, by our tests.", "With spin–orbit coupling a gap in r²SCAN+rVV10 is usually too narrow, so it needn't be nearer the real one than the gap without."], "structure": {"cell": {"a": 5.89, "c": 28.599}, "sites": [["K", "3a", 0, 0, 0], ["K", "6c", 0, 0, 0.1334], ["K", "6c", 0, 0, 0.2833], ["Au", "3b", 0, 0, 0.5], ["Sb", "6c", 0, 0, 0.4077]], "relaxed_in": "r²SCAN+rVV10", "before_relaxation": {"source": "a calculated one, made by putting other elements into a structure from the Materials Project or the Crystallography Open Database and relaxing it with the learned potential PET-OMat", "space_group": "R-3m", "cell": {"a": 6.024, "c": 29.088}, "sites": [["K", "3a", 0, 0, 0], ["K", "6c", 0, 0, 0.1316], ["K", "6c", 0, 0, 0.2815], ["Au", "3b", 0, 0, 0.5], ["Sb", "6c", 0, 0, 0.408]]}}, "values": {"formation_energy_eV_per_atom": -0.585, "energy_above_hull_meV_per_atom": 0, "cohesive_energy_eV_per_atom": 2.34, "band_gap_eV": 1.38, "gap_is_direct": false, "least_direct_gap_eV": 1.49, "density_g_per_cm3": 3.69, "volume_Å3_per_atom": 35.81, "magnetic_order": "none", "formation_energy_with_spin_orbit_eV_per_atom": -0.583, "band_gap_with_spin_orbit_eV": 1.18, "least_direct_gap_with_spin_orbit_eV": 1.43, "dimensions_of_bonding": 3, "is_polar": false, "nearest_neighbours_Å": {"Au–Sb": 2.64, "K–Sb": 3.47, "K–Au": 3.53, "K–K": 3.69}, "neighbours": {"K1": "8 K (6 at 3.69 and 2 at 3.81 Å) and 6 Sb at 4.01 Å", "K2": "3 Au at 3.53 Å, 3 Sb at 3.80 Å and 8 K at 3.81 to 4.29 Å", "K3": "4 Sb (3 at 3.47 and 1 at 3.56 Å) and 7 K (3 at 3.69, 3 at 4.15 and 1 at 4.29 Å)", "Au": "2 Sb at 2.64 Å (180° apart) and 6 K at 3.53 Å", "Sb": "1 Au at 2.64 Å and 10 K at 3.47 to 4.01 Å"}, "lowest_mixture_of_other_formulas": [{"formula": "K3Sb", "space_group": "P6_3/mmc", "share_of_atoms": 0.5, "formation_energy_eV_per_atom": -0.551, "structure_is_from": "the Materials Project"}, {"formula": "K2AuSb", "space_group": "Cmcm", "share_of_atoms": 0.5, "formation_energy_eV_per_atom": -0.582, "structure_is_from": "the Materials Project"}], "energy_above_that_mixture_meV_per_atom": -19}, "notes_on_the_results": {"notes": ["An estimate puts this formula's other structure higher. It rests on a stored DFT result in the DFT code's r²SCAN, shifted by a fit to the scale of the DFT code's r²SCAN+rVV10. Only the shift depends on a structure that a learned potential relaxed. The nearest is in space group P6_3/mmc, and is estimated to lie about 15 meV per atom higher.", "The relaxed crystal is itself among the listed phases, one built by analogy with a form of K₅CuSb₂.", "No moments survive from a start with parallel spins.", "The band gap is indirect, from the zone-boundary point k = (0, 0, 1.5) to the zone-boundary point k = (0.5, 0, 0.5). The least direct gap lies at the zone-boundary point k = (0.5, 0, 0.5). Here k is in the reciprocal axes of the conventional cell."], "on_the_method": {"known_error": "On compounds with a large volume per atom in our tests, it missed measured formation enthalpies by 0.06 eV per atom and volumes by 1.7% on average. Its competing phases and elements may have used any of our builds. Put on one zero, their energies agreed within 0.13 meV per atom in nine of ten, but about one magnetic run in fifty ended in another state."}}, "run_times": {"relaxation_and_ground_state": ["r²SCAN+rVV10 single point, 2 runs (8 atoms): 6 s (32 k-points, spin-polarised) and 9 s (25 k-points) on 4 vCPUs.", "r²SCAN+rVV10 relaxation (8 atoms, 32 k-points, 6 steps): 8 s on 4 vCPUs (AMD EPYC).", "r²SCAN+rVV10 relaxation (8 atoms, 196 k-points, 3 steps): 5 s on 16 vCPUs (AMD EPYC).", "r²SCAN+rVV10 single point with band energies, 2 runs (8 atoms, 32 k-points): 7 s (bands at 39 k-points) and 11 s (bands at 20 k-points) on 4 vCPUs.", "r²SCAN+rVV10+SOC single point with band energies, 2 runs (8 atoms, 25 k-points): 7 s (with a search for the band edges over many further k-points) and 9 s (bands at 9 k-points) on 16 vCPUs (Intel Xeon).", "Together these used 8.3 vCPU-minutes."]}}